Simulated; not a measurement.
{"material": "amorphous SiO₂/largely crystalline HfO₂ with an oxide layer of U, at 10.9×10¹⁴ cations/cm²", "family": "thinner and thicker dipole layers between amorphous silica and largely crystalline hafnia", "design": {"dopant": "U", "codopant": null, "share": 50, "cations": 12}, "added_cations_1e14_per_cm2": {"U": 10.88}, "method": "Learned potentials made this structure. NEP89 quenched the two films, and PET-MAD relaxed them, and then, with every mass set to 25 u, melted the middle of the stack at 5000 K, held it at 3200 K for 4.5 ps, cooled it to 1400 K in 9 ps and then to 100 K, and relaxed it. r²SCAN at 500 eV (PAW, Γ point, dipole correction) then relaxed it for up to 12 steps, towards 0.12 eV/Å. Atoms tagged 0 stayed where the potentials put them, and those tagged 2 moved as one body. The undoped stacks' and crystalline oxides' values were calculated beforehand in the DFT code, with the same PAW files. A threshold shift is the vacuum step of a blank, which is the same stack with a layer of HfO₂, less this stack's. The blank's layer has as many cations as this one. What HSE06 adds to the blank is taken from a blank with eight. No cell was tested for whether bonds still join the silica to the hafnia.", "check_against_measurements": "At this dose the method failed its check. With La, Al and Y, mean shifts from the blank were 0.37 V off, where predicting no shift gives 0.29, though the three came out in the measured order. From the stack with no layer, which wasn't the check's zero, they were 0.20 V off. The measured values were interpolated or scaled from other doses, and the other elements and quantities are unchecked at this one. No measured shift was compared for U.", "limits": "There is no silicon channel, gate metal or fixed charge, and the layer was put at the interface by hand. The potentials have no explicit long-range electrostatics. PET-MAD's energies favour large dipoles more than r²SCAN's do, so it probably exaggerates differences between layers. The slab's free faces can set its gap. The melt's height is fixed by an assumed volume for each oxide, which the added thickness mostly repeats.", "note": "This is one small glass. Its step scatters from glass to glass by 0.6 to 1.2 V, depending on the layer, so only the mean of many is a prediction. A state's shares are as the DFT code divides it among the atoms, and another division would give other shares.", "zero_of_the_shifts": "The blank only adds HfO₂ to HfO₂, which should shift nothing, yet its vacuum step lies 0.41 ± 0.05 V from that of the stack with no layer, for an unknown cause. So the zero of these shifts is unsure by about that much, and those from the blank were mostly more negative than the measured ones. This layer's mean shift is negative from the blank and positive from the stack with no layer, so the calculation doesn't show which way it moves a threshold.", "threshold_shift_of_all_cells_V": {"mean": -0.301, "standard_error": 0.068, "cells": 117, "mean_from_the_stack_with_no_layer": 0.096}, "left_out_of_the_mean_because": "the gap was under 0.2 eV", "r2SCAN": {"vacuum_step_hafnia_less_silica_eV": -1.835, "slab_gap_eV": 0.022, "highest_filled_state_shares": {"O": 0.12, "Si": 0.0, "Hf": 0.0, "U": 0.88}, "lowest_empty_state_shares": {"O": 0.1, "Si": 0.0, "Hf": 0.0, "U": 0.9}, "threshold_shift_V": 0.148, "largest_force_left_eV_per_angstrom": 0.119, "dopants": {"U": {"effective_coordination_number": 4.49, "oxygen_bond_angstrom": 2.02, "share_of_its_oxygens_on_Si": 0.3, "share_of_its_oxygens_on_Hf": 0.2}}, "Si_O_Si_bridges": 38, "oxygens_on_one_Si": 20, "O_O_bonds": 1}, "structure_from_the_learned_potentials": {"cell_angstrom": [10.5, 10.5, 33.0], "elements": "O O O O O Si O Si O O O O Si O Si O Si O Si O O O O Si O Si Si Si O Si O O O Si O Si Si O Si Si O O Si O O Si O Si O O O O O O O Si Si O O O O Si O O O O O O Si O O Si O Hf O O O O Hf Hf O O Hf O O Hf O O Hf O Hf O O O O O Hf O Hf O O O O O O O Hf O O O Hf Hf Hf O O Hf O Hf Hf O O O Hf Hf Hf O O O O O O Hf Hf Hf O O Hf O O O O O O Hf O O O U U O U O U U O O O U O O U O O U U O O U O O O O O O O O O O O U O O O U O O O O O O O O", "tags": "000101110101011001100000000101101110000000101101110011000101111110111101122221211211221121212222121122221221211221121212221111222112111211111212111111111111111111111111111111111111111111111111", "positions_angstrom": [[1.98, 3.914, 8.123], [7.871, 2.614, 8.241], [5.545, 5.747, 6.745], [5.49, 8.791, 10.821], [4.013, 0.08, 6.165], [10.372, 0.737, 11.408], [3.845, 6.953, 10.438], [10.405, 5.728, 11.448], [9.98, 6.447, 5.363], [7.933, 10.22, 12.399], [4.756, 4.007, 8.512], [8.595, 3.57, 20.308], [0.583, 4.335, 8.852], [7.385, 2.059, 17.686], [0.138, 8.387, 12.826], [0.914, 9.46, 9.102], [7.845, 2.907, 6.626], [10.327, 4.712, 12.707], [2.067, 10.45, 9.698], [8.814, 4.104, 6.105], [8.344, 1.584, 5.79], [6.611, 7.559, 8.422], [1.002, 4.284, 5.709], [5.262, 9.753, 6.781], [1.362, 9.98, 6.589], [8.335, 0.04, 6.313], [10.143, 5.045, 6.204], [10.398, 1.696, 14.287], [5.351, 8.254, 6.157], [7.043, 3.917, 20.562], [10.113, 1.675, 12.687], [2.798, 0.661, 8.416], [8.898, 5.994, 10.88], [3.181, 6.348, 17.954], [5.168, 8.13, 19.829], [9.176, 7.733, 6.002], [5.084, 4.227, 6.943], [10.095, 8.07, 7.298], [2.203, 3.553, 6.535], [0.196, 9.522, 7.654], [6.27, 3.27, 6.375], [4.989, 9.603, 8.368], [0.514, 4.504, 14.182], [9.394, 0.018, 7.568], [5.484, 1.394, 10.483], [4.688, 5.574, 10.432], [2.123, 1.965, 6.23], [3.938, 8.354, 11.23], [5.028, 0.366, 20.399], [4.023, 5.132, 8.998], [6.756, 10.362, 6.652], [8.835, 9.25, 5.384], [6.845, 10.104, 18.269], [9.275, 8.177, 13.67], [10.26, 2.956, 9.025], [2.582, 0.539, 6.817], [6.294, 7.138, 6.875], [3.006, 9.538, 10.646], [7.734, 7.048, 6.194], [7.348, 9.854, 9.634], [8.04, 3.572, 10.606], [7.589, 5.078, 11.069], [0.953, 2.937, 14.43], [1.268, 8.374, 14.023], [1.259, 1.044, 10.606], [10.331, 5.324, 7.806], [4.458, 4.718, 11.786], [0.796, 5.068, 10.266], [8.799, 2.581, 9.56], [6.311, 5.628, 10.242], [3.7, 4.014, 6.127], [6.145, 8.878, 9.277], [0.642, 5.579, 18.867], [1.866, 7.54, 26.109], [5.363, 0.857, 27.637], [0.115, 1.171, 25.81], [5.362, 3.664, 27.575], [2.096, 10.249, 23.271], [8.866, 2.29, 26.104], [5.585, 1.38, 22.177], [5.307, 2.414, 23.967], [1.863, 0.858, 27.632], [3.675, 3.853, 23.453], [7.4, 0.449, 22.896], [5.367, 8.918, 27.583], [5.367, 7.541, 26.113], [7.195, 8.038, 21.818], [8.884, 8.328, 23.902], [3.616, 10.206, 27.208], [0.032, 2.866, 22.023], [0.117, 10.208, 27.206], [10.234, 1.115, 20.383], [3.615, 1.172, 25.817], [8.866, 6.105, 27.634], [5.361, 6.104, 27.637], [7.12, 8.949, 25.632], [3.626, 3.627, 20.014], [0.115, 6.424, 25.815], [0.249, 8.988, 23.349], [5.399, 7.892, 24.057], [1.864, 6.104, 27.63], [3.615, 6.424, 25.814], [1.862, 3.665, 27.569], [7.115, 6.425, 25.821], [2.657, 7.264, 19.229], [3.609, 3.694, 25.619], [0.113, 4.954, 27.199], [4.647, 6.926, 17.476], [0.115, 8.945, 25.628], [5.049, 10.183, 23.021], [0.026, 4.206, 23.519], [3.612, 4.954, 27.201], [5.364, 2.29, 26.108], [8.05, 4.944, 17.673], [3.971, 2.113, 18.458], [7.117, 10.207, 27.213], [1.888, 2.499, 23.839], [1.864, 2.289, 26.101], [6.999, 9.066, 23.551], [1.869, 8.916, 27.578], [8.864, 3.666, 27.573], [0.11, 3.695, 25.616], [0.092, 3.947, 19.915], [3.612, 8.943, 23.581], [1.994, 6.385, 22.195], [0.131, 0.208, 14.817], [7.114, 3.698, 25.622], [7.116, 1.175, 25.823], [8.867, 8.917, 27.586], [0.631, 7.957, 21.641], [8.962, 8.999, 19.592], [7.114, 4.955, 27.206], [7.134, 4.297, 23.716], [1.58, 1.418, 22.086], [9.173, 6.509, 19.975], [8.87, 0.858, 27.634], [8.859, 1.648, 22.073], [1.852, 7.704, 23.962], [6.7, 5.462, 20.664], [1.792, 2.891, 20.198], [9.951, 4.864, 15.352], [3.624, 8.948, 25.627], [7.125, 5.147, 12.634], [8.867, 7.544, 26.114], [0.033, 9.697, 11.876], [2.319, 6.586, 16.592], [8.828, 2.677, 23.934], [9.192, 9.165, 15.547], [0.134, 7.578, 19.242], [6.676, 2.377, 12.944], [8.646, 3.651, 16.578], [6.961, 8.082, 15.701], [7.268, 7.512, 19.993], [3.561, 9.164, 20.041], [7.649, 1.08, 20.382], [4.211, 9.752, 18.067], [5.317, 5.013, 23.61], [6.72, 0.501, 11.385], [9.078, 1.201, 10.422], [1.036, 9.113, 18.845], [8.962, 0.704, 18.911], [5.768, 3.125, 19.895], [4.472, 2.833, 14.261], [5.599, 1.163, 18.448], [2.89, 7.171, 14.585], [0.529, 7.154, 11.848], [4.612, 5.914, 14.574], [5.554, 8.628, 16.824], [3.383, 4.945, 21.572], [9.947, 2.888, 18.152], [3.68, 8.001, 12.769], [10.014, 7.939, 16.66], [10.242, 0.335, 22.751], [3.733, 2.34, 21.902], [6.98, 3.098, 22.055], [3.414, 4.866, 18.523], [3.41, 7.946, 21.847], [7.175, 7.404, 18.16], [5.528, 0.116, 13.396], [5.509, 4.35, 13.609], [9.089, 2.279, 15.167], [6.699, 3.555, 15.296], [3.994, 8.643, 15.433], [6.173, 1.427, 14.641], [7.885, 10.464, 15.095], [1.933, 5.097, 23.759], [9.678, 0.097, 17.298], [5.417, 0.545, 16.269], [8.835, 5.279, 23.569], [2.366, 0.013, 20.646], [1.836, 5.462, 14.1], [0.481, 5.228, 21.607]]}, "structure_after_r2SCAN": {"cell_angstrom": [10.5, 10.5, 33.0], "elements": "O O O O O Si O Si O O O O Si O Si O Si O Si O O O O Si O Si Si Si O Si O O O Si O Si Si O Si Si O O Si O O Si O Si O O O O O O O Si Si O O O O Si O O O O O O Si O O Si O Hf O O O O Hf Hf O O Hf O O Hf O O Hf O Hf O O O O O Hf O Hf O O O O O O O Hf O O O Hf Hf Hf O O Hf O Hf Hf O O O Hf Hf Hf O O O O O O Hf Hf Hf O O Hf O O O O O O Hf O O O U U O U O U U O O O U O O U O O U U O O U O O O O O O O O O O O U O O O U O O O O O O O O", "tags": "000101110101011001100000000101101110000000101101110011000101111110111101122221211211221121212222121122221221211221121212221111222112111211111212111111111111111111111111111111111111111111111111", "positions_angstrom": [[1.98, 3.914, 8.123], [7.871, 2.614, 8.241], [5.545, 5.747, 6.745], [5.53, 8.829, 10.774], [4.013, 0.08, 6.165], [10.408, 0.867, 11.452], [3.847, 6.996, 10.433], [10.438, 5.874, 11.419], [9.98, 6.447, 5.363], [7.896, 9.933, 12.251], [4.756, 4.007, 8.512], [8.551, 4.346, 20.23], [0.583, 4.335, 8.852], [7.449, 2.614, 17.808], [0.249, 8.533, 12.856], [0.914, 9.46, 9.102], [7.845, 2.907, 6.626], [10.419, 4.922, 12.731], [2.055, 10.469, 9.696], [8.814, 4.104, 6.105], [8.344, 1.584, 5.79], [6.611, 7.559, 8.422], [1.002, 4.284, 5.709], [5.262, 9.753, 6.781], [1.362, 9.98, 6.589], [8.335, 0.04, 6.313], [10.143, 5.045, 6.204], [10.578, 1.975, 14.324], [5.351, 8.254, 6.157], [7.022, 4.636, 20.62], [10.233, 1.817, 12.741], [2.798, 0.661, 8.416], [8.921, 6.129, 10.876], [3.025, 6.931, 18.057], [5.103, 8.852, 19.814], [9.176, 7.733, 6.002], [5.084, 4.227, 6.943], [10.095, 8.07, 7.298], [2.203, 3.553, 6.535], [0.196, 9.522, 7.654], [6.27, 3.27, 6.375], [4.989, 9.603, 8.368], [0.682, 4.78, 14.166], [9.394, 0.018, 7.568], [5.581, 1.432, 10.498], [4.706, 5.624, 10.418], [2.123, 1.965, 6.23], [3.986, 8.409, 11.196], [4.927, 1.067, 20.507], [4.034, 5.15, 8.997], [6.756, 10.362, 6.652], [8.835, 9.25, 5.384], [6.723, 10.661, 18.562], [9.52, 8.342, 13.892], [10.26, 2.956, 9.025], [2.582, 0.539, 6.817], [6.294, 7.138, 6.875], [3.007, 9.576, 10.66], [7.734, 7.048, 6.194], [7.376, 9.899, 9.544], [8.093, 3.704, 10.57], [7.624, 5.191, 11.04], [1.132, 3.216, 14.39], [1.522, 8.624, 13.895], [1.267, 1.097, 10.584], [10.331, 5.324, 7.806], [4.484, 4.792, 11.795], [0.78, 5.122, 10.252], [8.789, 2.637, 9.567], [6.325, 5.695, 10.224], [3.7, 4.014, 6.127], [6.184, 8.907, 9.233], [0.422, 6.246, 18.856], [1.865, 8.354, 26.194], [5.362, 1.671, 27.722], [0.114, 1.984, 25.896], [5.361, 4.478, 27.66], [2.083, 11.021, 23.408], [8.866, 3.104, 26.189], [5.579, 2.111, 22.232], [5.346, 3.224, 24.034], [1.862, 1.671, 27.717], [3.701, 4.637, 23.53], [7.39, 1.211, 23.025], [5.366, 9.731, 27.668], [5.366, 8.355, 26.198], [7.13, 8.883, 21.887], [8.88, 9.091, 23.992], [3.616, 11.02, 27.293], [-0.029, 3.617, 22.078], [0.116, 11.022, 27.292], [10.162, 1.822, 20.48], [3.614, 1.986, 25.902], [8.865, 6.919, 27.719], [5.36, 6.918, 27.722], [7.119, 9.763, 25.717], [3.595, 4.264, 20.113], [0.114, 7.238, 25.9], [0.254, 9.731, 23.428], [5.385, 8.669, 24.142], [1.863, 6.918, 27.715], [3.614, 7.238, 25.899], [1.861, 4.478, 27.654], [7.114, 7.239, 25.906], [2.476, 7.843, 19.342], [3.608, 4.508, 25.704], [0.112, 5.767, 27.284], [4.525, 7.492, 17.682], [0.114, 9.758, 25.714], [5.048, 10.986, 23.181], [0.03, 4.952, 23.589], [3.61, 5.768, 27.286], [5.363, 3.104, 26.193], [8.079, 5.435, 17.406], [4.015, 2.822, 18.457], [7.116, 11.021, 27.298], [1.843, 3.304, 23.928], [1.863, 3.103, 26.186], [6.985, 9.843, 23.652], [1.868, 9.729, 27.663], [8.863, 4.48, 27.658], [0.109, 4.509, 25.701], [0.052, 4.615, 19.972], [3.606, 9.716, 23.657], [2.011, 7.119, 22.216], [0.377, 0.545, 14.985], [7.112, 4.512, 25.707], [7.115, 1.989, 25.908], [8.866, 9.73, 27.671], [0.624, 8.702, 21.702], [8.918, 9.68, 19.613], [7.113, 5.769, 27.291], [7.132, 5.032, 23.774], [1.559, 2.172, 22.212], [9.102, 7.283, 20.222], [8.869, 1.672, 27.719], [8.828, 2.353, 22.163], [1.86, 8.474, 24.033], [6.662, 6.18, 20.799], [1.761, 3.547, 20.32], [10.15, 5.167, 15.364], [3.623, 9.762, 25.712], [7.17, 5.249, 12.616], [8.866, 8.357, 26.199], [0.03, 9.839, 11.934], [2.267, 7.121, 16.635], [8.832, 3.433, 24.028], [9.283, 9.605, 15.592], [0.069, 8.263, 19.351], [6.78, 2.477, 12.922], [8.74, 4.045, 16.502], [7.075, 8.921, 15.968], [7.176, 8.227, 20.108], [3.404, 9.877, 20.05], [7.628, 1.776, 20.481], [4.004, 10.462, 18.151], [5.325, 5.792, 23.679], [6.768, 0.457, 11.375], [9.059, 1.303, 10.525], [0.999, 9.837, 18.968], [8.998, 1.37, 18.971], [5.731, 3.826, 20.014], [4.525, 3.019, 14.241], [5.571, 1.772, 18.54], [3.071, 7.458, 14.624], [0.544, 7.312, 11.826], [4.678, 6.176, 14.698], [5.512, 9.169, 17.051], [3.394, 5.659, 21.622], [9.983, 3.366, 18.219], [3.886, 8.11, 12.765], [10.003, 8.502, 16.917], [10.244, 1.078, 22.846], [3.725, 3.077, 22.026], [7.039, 3.822, 22.109], [3.21, 5.45, 18.633], [3.393, 8.742, 21.89], [7.132, 7.855, 18.313], [5.589, 0.289, 13.438], [5.532, 4.538, 13.619], [9.276, 2.628, 15.181], [6.776, 3.769, 15.247], [4.188, 8.969, 15.459], [6.291, 1.629, 14.61], [8.212, 10.846, 14.663], [1.937, 5.881, 23.808], [9.288, 0.644, 17.239], [5.549, 0.926, 16.344], [8.841, 6.016, 23.62], [2.312, 0.766, 20.814], [1.988, 5.747, 14.108], [0.527, 5.949, 21.6]]}, "run_times": ["melt and quench of 2 cells with the learned potential PET-MAD, 64 runs (192 atoms): 3,184 to 7,906 s each on 4 vCPUs (AMD EPYC, Intel Xeon).", "r²SCAN relaxation, 128 runs (192 atoms): 1,016 to 10,690 s each on 16 vCPUs (AMD EPYC, Intel Xeon).", "HSE06 single point, 4 runs (192 atoms): 844 to 1,442 s each on 16 vCPUs (AMD EPYC)."]}